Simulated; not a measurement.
{"property": "capture of carriers at a defect's level", "host": "α-Al₂O₃", "formula": "Al2O3", "space_group": "R-3c", "defect": "an interstitial W", "symbol": "W_i", "level": "(+5/+4)", "method": "Every value is calculated by DFT, and not measured, in our plane-wave PAW DFT code. Each is under its method's name: the screened hybrid HSE06; DD-r²SCAN, which is r²SCAN with a share of 1/ε∞ = 0.322 of unscreened exact exchange; the middle-range hybrid HISS; or plain r²SCAN, whose gap is too narrow. The cell has 190 sites, on r²SCAN's lattice, with one mean-value k-point and smooth cutoffs centred on 510 eV (HSE06 and HISS) and 540 eV (DD-r²SCAN and r²SCAN). Each charge's start came from a search of many sites, shapes and spins in r²SCAN and HSE06. HSE06 relaxed those starts. To find two states that a downhill path joins, one charge's structure is then given the other charge and relaxed. Each method relaxed both states at those spins, and followed each along the line through the minima, with closed shells kept unpolarised. Lower electronic states were searched for at both minima's structures, and not at the other points. The points take a looser SCF tolerance than the default, which moved a test's energy by under 0.2 meV. Where the carrier leaves its orbital on the defect, the difference of the two curves is extended as a straight line. Levels have Kumagai and Oba's correction (Phys. Rev. B 89, 195205), and count from that method's own band edges. The ions beyond the cell are added, as a second vibration that a point charge displaces, to the relaxation energies, Huang–Rhys factors, light, barriers and cross-sections. Cross-sections follow Alkauskas, Yan and Van de Walle (Phys. Rev. B 90, 075202), on each method's anharmonic curves. All take HSE06's electron–phonon coupling with the bands within 26 meV of the edge, uncorrected for the cell's charge, and a point charge's Sommerfeld factor at HSE06's harmonic mean mass. That analysis is by our own code. There is no spin–orbit coupling, dispersion term, vibrational entropy or narrowing of the gap by vibrations.", "lab_check": {"result": "This kind missed most of the marks that were set before it was compared with measurements. Only its levels passed. The figures are HSE06's, mostly for Si, Ge and GaN, and no gate oxide or silicon nitride was checked.", "levels": "Passed in HSE06 and DD-r²SCAN, and missed in the other two. 55 of 57 were found, and missed by 0.13 eV on average (10% of the gap), and by up to 0.67. DD-r²SCAN's missed by 0.13, HISS's by 0.18 and r²SCAN's by 0.28. Differences within a host missed by 0.14 eV, which is 90% of their mean size, though those over 0.2 eV had the right sign in 93% of pairs. The only three in oxides (Ga₂O₃ and ZnO) were all about 0.4 eV too shallow (34 to 71% of their depth). HSE06's gaps of GaN and AlN are 8% too narrow, and the other hybrids' 5 to 16% too wide. Oxides' gaps may be further off.", "relaxation_energies": "Missed. 20 were too large by 0.17 eV on average (53% of the measured mean), as an offset and not a factor, and the other hybrids' were larger still. In GaN about 0.07 eV of that comes from how the measured ones are defined. Changes within a host were good to 28%, and those over 0.1 eV had the right sign in 96% of pairs. Ten phonon energies were 37% too low, largely as they leave out the ions beyond the cell.", "light": "Missed. All 16 energies were too low, by 0.45 eV on average (17%; DD-r²SCAN's missed by 12% and HISS's by 11%) and by up to 1.3 in ZnO, though changes over 0.2 eV within a host all had the right sign. Ten widths in GaN were within 11% on average, but their order was unreliable.", "cross_sections": "Missed badly. 30 of 44 got a value. The 16 that release under three times their relaxation energy were off by a median factor of 10, and by up to 10⁵. The other 14 were off by a median factor of about 6,000, and by up to 10¹⁰ or more, nearly all too low, as were all 7 at attractive centres.", "barriers": "Missed. The cross-sections' own had a value for only 11, which missed by 0.02 eV on average, or as much as their size. Of the 16 classical barriers on the curves, 8 were under 0.1 eV, and the rest were 0.12 to 2.3 eV. So a high barrier or a small cross-section here doesn't show that the real capture is slow."}, "known_error": "A random sample, of 69 levels of 25 defects, was repeated in HSE06 in a cell about twice as large, at one k-point. In gaps over 2 eV the levels moved by 0.3% of the gap on average, the relaxation energies by 1.5% of their mean and the barriers by 5% of theirs. In narrower gaps those were 1.3%, 7% and 27%, the last mostly in a few cases. Cross-sections typically moved under twofold, but at worst by over 10⁵ (in Ge). By the later, fuller set of those repeats, about one in nine distances between the minima, and one in seven Huang–Rhys factors, moved by 10% or more. Searching 26 crossings in all coordinates changed their barriers by about 20% of their mean, and lowered 5 by over 0.1 eV. In a small cell, VASP's HSE06 repeated 172 sums of the two relaxation energies to 0.3% of their mean in the wider gaps, and to 0.5% in the narrower. In one more it ended in another electronic state, and was 55% higher. A barrier that rests on an extended curve is rough. Searching 47 defects again, with three times the random moves, found a state that was over 0.1 eV lower at 5 of their 154 stable charges (3%), all in oxides.", "definitions": "Q is the mass-weighted distance along the straight line from the higher charge's minimum (x = 0) to the lower's (x = 1). A charge's relaxation energy is its energy at the other's structure above its own minimum. Its phonon energy is from the cell's curvature along Q about that minimum, and its Huang–Rhys factor counts the phonons in its relaxation. A barrier on the curves is the least classical energy at which the two states meet, with the carrier at its band's edge. Tunnelling or a crossing off the line can make a real activation energy far lower, and a repulsive centre's field adds to it. Marcus's is (released − λ)²/4λ, for the mean relaxation energy λ, where the two are within twofold. A capture is inverted if it releases more than the final charge's relaxation energy. Light's energies are vertical ones, between the level and that band's edge. They're given where they lie in the gap and both charges keep the carrier on the defect, and don't show that it glows. A width is at half height, for a Gaussian. It takes one vibration along the line for all those in the cell, and so is narrower than they would give wherever soft and stiff ones both take part. A cross-section is for direct capture by many phonons alone, into one final structure, and is the coefficient over √(3kT/m), with the density-of-states mass. It leaves out capture through excited or hydrogen-like states, other vibrations, Auger capture and light, so a real one can be far larger. The carrier is taken to be in its band, though many oxides trap holes by themselves. A host's atom between the sites, with an empty site beside it, has sometimes just swung aside by about 1 Å, with its bonds whole. A small v is a vacancy.", "notes_with_values_in_HSE06_unless_they_name_another_method": ["Some of these results are doubtful; see the notes after them."], "band_gap_eV": {"HSE06": 8.11, "DD-r²SCAN": 10.15, "HISS": 9.45, "r²SCAN": 7.15}, "level_above_valence_band_eV": {"HSE06": 2.73, "DD-r²SCAN": 3.84, "HISS": 3.4, "r²SCAN": 1.93}, "distance_between_the_minima_u½Å": {"HSE06": 4.72, "DD-r²SCAN": 4.81, "HISS": 4.83, "r²SCAN": 4.64}, "longest_move_of_an_atom_Å": {"HSE06": 0.83, "DD-r²SCAN": 0.85, "HISS": 0.86, "r²SCAN": 0.82}, "part_of_each_relaxation_energy_from_ions_beyond_the_cell_eV": 0.39, "states": [{"charge": 5, "net_spin_μB": 1, "structure_in_HSE06": "One Al lies between the sites, with 6 O at 1.79 to 2.11 Å. One Al lies between the sites, with 6 O at 1.86 to 1.87 Å and 1 Al at 2.30 Å. One W lies 0.68 Å from a 6-fold site of Al, with 6 O at 1.81 to 2.16 Å. A 6-fold site of Al is empty, 1.41 Å from the Al, 4.45 Å from the Al and 1.97 Å from the W.", "relaxation_energy_eV": {"HSE06": 1.92, "DD-r²SCAN": 2.07, "HISS": 2.06, "r²SCAN": 1.79}, "phonon_energy_meV": {"HSE06": 41, "DD-r²SCAN": 43, "HISS": 42, "r²SCAN": 41}, "Huang_Rhys_factor": {"HSE06": 41.0, "DD-r²SCAN": 43.0, "HISS": 43.0, "r²SCAN": 38.0}}, {"charge": 4, "net_spin_μB": 0, "structure_in_HSE06": "One Al lies between the sites, with 6 O at 1.88 Å and 1 Al at 2.36 Å. One W lies 0.70 Å from a 6-fold site of Al, with 6 O at 1.84 to 2.20 Å. Those two atoms are 2.49 Å apart. Of the host's other atoms, these have drawn apart: O–Al from 1.97 to 2.60 Å, Al–O from 1.97 to 2.60 Å and Al–O from 1.97 to 2.60 Å.", "relaxation_energy_eV": {"HSE06": 1.7, "DD-r²SCAN": 1.69, "HISS": 1.66, "r²SCAN": 1.74}, "phonon_energy_meV": {"HSE06": 47, "DD-r²SCAN": 47, "HISS": 46, "r²SCAN": 47}, "Huang_Rhys_factor": {"HSE06": 32.0, "DD-r²SCAN": 31.0, "HISS": 31.0, "r²SCAN": 32.0}}], "electron_capture": {"reaction": "W_i(+5) + e⁻ → W_i(+4)", "centre": "attractive", "energy_released_eV": {"HSE06": 5.38, "DD-r²SCAN": 6.31, "HISS": 6.05, "r²SCAN": 5.22}, "barrier_on_the_curves_eV": {"HSE06": "over 2.5", "DD-r²SCAN": "over 2.5", "HISS": "over 2.5", "r²SCAN": "over 2.5"}, "Marcus's_barrier_eV": {"HSE06": 1.77, "DD-r²SCAN": "over 2.5", "HISS": 2.36, "r²SCAN": 1.69}, "emitted_light_eV": {"HSE06": 3.68, "DD-r²SCAN": 4.62, "HISS": 4.39, "r²SCAN": 3.48}, "its_width_at_0_K_eV": {"HSE06": 0.53, "DD-r²SCAN": 0.53, "HISS": 0.53, "r²SCAN": 0.53}, "absorbed_light_that_frees_the_carrier_eV": {"HSE06": 7.3, "DD-r²SCAN": 8.38, "HISS": 8.11, "r²SCAN": 7.02}, "doubts_on_the_cross_section": "In HSE06 the capture releases over three times its relaxation energy, where one vibration gives far too little, and other routes usually take over. An attractive centre often captures much faster through its hydrogen-like states.", "direct_multiphonon_cross_section_at_300_K_cm²": {"HSE06": "under 1e-24", "DD-r²SCAN": "under 1e-24", "HISS": "under 1e-24", "r²SCAN": "under 1e-24"}, "in_HSE06": {"coupling_eV_per_u½Å": 0.014, "coupling_taken_at": "W_i(+4)", "Sommerfeld_factor_at_300_K": 50.0}}, "hole_capture": {"reaction": "W_i(+4) + h⁺ → W_i(+5)", "centre": "repulsive", "energy_released_eV": {"HSE06": 2.73, "DD-r²SCAN": 3.84, "HISS": 3.4, "r²SCAN": 1.93}, "barrier_on_the_curves_eV": {"r²SCAN": 0.01}, "Marcus's_barrier_eV": {"HSE06": 0.12, "DD-r²SCAN": 0.51, "HISS": 0.32, "r²SCAN": 0.0}, "emitted_light_eV": {"HSE06": 0.82, "DD-r²SCAN": 1.77, "HISS": 1.34, "r²SCAN": 0.13}, "its_width_at_0_K_eV": {"HSE06": 0.6, "DD-r²SCAN": 0.61, "HISS": 0.61}, "absorbed_light_that_frees_the_carrier_eV": {"HSE06": 4.43, "DD-r²SCAN": 5.53, "HISS": 5.05, "r²SCAN": 3.67}, "doubts_on_the_cross_section": "A point charge overstates the repulsion of so heavy or weakly screened a carrier.", "direct_multiphonon_cross_section_at_300_K_cm²": {"HSE06": "under 1e-24", "DD-r²SCAN": "under 1e-24", "HISS": "under 1e-24", "r²SCAN": "under 1e-24"}, "in_HSE06": {"coupling_eV_per_u½Å": 0.0001, "coupling_taken_at": "W_i(+5)", "Sommerfeld_factor_at_300_K": 6.4e-10}}, "agreement_between_methods": {"the_level_lies": {"in the gap's lower half": "HSE06, DD-r²SCAN, HISS and r²SCAN"}, "the_lower_barrier_on_the_curves_is": {"the hole's": "HSE06, DD-r²SCAN, HISS and r²SCAN"}, "the_electron's_capture_is": {"inverted": "HSE06, DD-r²SCAN, HISS and r²SCAN"}, "the_hole's_capture_is": {"inverted": "HSE06, DD-r²SCAN, HISS and r²SCAN"}, "range_of_λ_among_the_hybrids_as_percent_of_its_mean": 4}, "atoms_in_HSE06": {"orbital_that_takes_the_carrier": "By Löwdin's projections at x = 0.43 and one k-point, which can make like atoms differ, it has 64% on W1 (mostly d), 5% on O6 (mostly p), 5% on O5 (mostly p) and 5% on O4 (mostly p), and 0% on the half of the atoms that is furthest from the defect.", "bonds_and_near_distances_that_change_most_Å_from_+5_to_+4": ["Al1–O12 2.109 → 2.908", "Al1–O14 2.109 → 2.908", "Al1–O13 2.109 → 2.908", "Al4–O13 2.193 → 2.017", "O14–Al5 2.193 → 2.017", "O12–Al3 2.193 → 2.017"], "columns": "atom | place at x = 0, in Å from the defect's middle | move to x = 1, in Å | moments at x = 0 and 1, in μB | Bader charges likewise", "nearest_atoms": ["W1 | 0.00 0.00 0.72 | 0.00 0.00 -0.03 | 0.64 0.00 | 2.77 2.16", "Al1 | 0.00 0.00 -2.66 | 0.00 0.00 0.83 | 0.01 0.00 | 2.57 2.51", "Al2 | 0.00 0.00 3.20 | 0.00 0.00 -0.02 | 0.02 0.00 | 2.57 2.57", "O1 | -0.93 1.42 -2.11 | -0.02 0.01 -0.03 | 0.00 0.00 | -1.72 -1.72", "O2 | -0.76 -1.52 -2.11 | 0.00 -0.02 -0.03 | 0.00 0.00 | -1.72 -1.72", "O3 | 1.70 0.10 -2.10 | 0.02 0.01 -0.03 | 0.00 0.00 | -1.72 -1.72", "O4 | 0.89 -1.44 0.06 | 0.00 -0.07 0.04 | 0.05 0.00 | -1.35 -1.40", "O5 | 0.80 1.49 0.06 | 0.06 0.03 0.04 | 0.05 0.00 | -1.35 -1.40", "O6 | -1.69 -0.05 0.06 | -0.06 0.03 0.04 | 0.05 0.00 | -1.35 -1.40", "O7 | -0.76 1.37 2.19 | 0.00 0.03 0.01 | 0.03 0.00 | -1.62 -1.64", "O8 | -0.81 -1.34 2.19 | -0.03 -0.02 0.01 | 0.03 0.00 | -1.62 -1.64", "O9 | 1.57 -0.03 2.19 | 0.03 -0.02 0.01 | 0.03 0.00 | -1.62 -1.64", "O10 | 0.72 -1.32 4.31 | 0.00 0.00 -0.01 | 0.00 0.00 | -1.73 -1.74", "O11 | 0.78 1.28 4.31 | 0.01 0.00 -0.01 | 0.00 0.00 | -1.73 -1.73", "O12 | -1.53 -0.07 -4.11 | -0.12 -0.03 -0.11 | 0.00 0.00 | -1.73 -1.72", "O13 | 0.83 -1.28 -4.11 | 0.09 -0.09 -0.11 | 0.00 0.00 | -1.73 -1.72", "O14 | 0.70 1.36 -4.11 | 0.03 0.12 -0.11 | 0.00 0.00 | -1.73 -1.72", "Al3 | -2.42 -1.43 -5.59 | 0.02 0.04 0.00 | 0.00 0.00 | 2.59 2.59", "Al4 | 2.45 -1.38 -5.59 | -0.04 0.00 0.00 | 0.00 0.00 | 2.59 2.59", "Al5 | -0.03 2.81 -5.59 | 0.03 -0.04 0.00 | 0.00 0.00 | 2.59 2.59"]}, "curves_in_HSE06": {"columns": "x | Q in u½Å | the cell's energy in eV above its own minimum, of W_i(+5) | of W_i(+4). Brackets mark a point that the curve leaves out, as one charge's electrons are changing their state there or before it, and a dash one that wasn't obtained.", "points": ["-0.57 | -2.69 | 2.642 | 4.731", "-0.45 | -2.11 | 1.440 | 3.388", "-0.32 | -1.50 | 0.636 | 2.422", "-0.20 | -0.96 | 0.233 | 1.863", "0.00 | 0.00 | 0.000 | 1.301", "0.14 | 0.67 | 0.076 | 1.086", "0.29 | 1.35 | 0.250 | 0.925", "0.43 | 2.02 | 0.461 | 0.753", "0.57 | 2.70 | 0.673 | 0.543", "0.71 | 3.37 | 0.889 | 0.306", "0.86 | 4.05 | 1.147 | 0.095", "1.00 | 4.72 | 1.524 | 0.000", "1.18 | 5.59 | 2.349 | 0.238", "1.28 | 6.05 | 3.041 | 0.632", "1.40 | 6.61 | 4.169 | 1.436", "1.51 | 7.14 | 5.641 | 2.643"]}, "host_crystal": {"primitive_cell_Å": ["-4.7596 0.0000 0.0000", "2.3798 -4.1219 0.0000", "-2.3798 1.3740 4.3321"], "supercell_matrix": [[-2, -3, -1], [0, 2, -1], [3, 0, -1]], "nearest_image_Å": 12.7, "means_over_directions_in_r²SCAN": {"optical_permittivity": 3.1, "static_permittivity": 10.1, "mean_longitudinal_optical_phonon_meV": 108}, "masses_of_one_band_and_valley_in_HSE06": {"electron": {"density_of_states": 0.38, "harmonic_mean": 0.38}, "hole": {"density_of_states": 2.1, "harmonic_mean": 0.9}}}, "notes_on_the_results": {"notes_with_values_in_HSE06_unless_they_name_another_method": ["The search for starts, in HSE06 or r²SCAN, met a state well under its own lowest W_i(+5), at this charge or another, in which the host had rearranged further or another defect had formed. That state wasn't taken as a start.", "In W_i(+5) an atom has taken another's site.", "The search for starts, in HSE06 or r²SCAN, met a state a little under its own lowest W_i(+4), at this charge or another, in which the host had rearranged further or another defect had formed. That state wasn't taken as a start.", "At the other charge's structure W_i(+4) has a lower electronic state than the one whose values are given: by 0.51 eV in HSE06 (net spin 2 μB), 0.69 eV in DD-r²SCAN (net spin 2 μB), 0.61 eV in HISS (net spin 2 μB) and 0.45 eV in r²SCAN (net spin 2 μB).", "In HSE06, DD-r²SCAN, HISS and r²SCAN the charge correction of W_i(+5) is large or fits poorly, so the level is less sure.", "In HSE06, DD-r²SCAN, HISS and r²SCAN an atom moves by over 0.6 Å, so one straight vibration describes the change only roughly."]}, "run_times": ["HSE06 relaxation and search for lower electronic states in our DFT code, 3 runs (191 atoms): 19 to 30 s each on one H100.", "HSE06 in our DFT code: both charges' relaxations, the points of both curves, and the searches for lower electronic states (191 atoms): 234 s on one H100.", "HSE06 relaxation of the perfect supercell, and band edges in the primitive cell, in our DFT code (190 atoms): 22 s on one H200.", "HSE06 electron–phonon couplings with the band edges in our DFT code (191 atoms): 114 s on one H100.", "DD-r²SCAN in our DFT code: both charges' relaxations, the points of both curves, and the searches for lower electronic states (191 atoms): 409 s on one H100.", "DD-r²SCAN relaxation of the perfect supercell, and band edges in the primitive cell, in our DFT code (190 atoms): 14 s on one H200.", "HISS in our DFT code: both charges' relaxations, the points of both curves, and the searches for lower electronic states (191 atoms): 349 s on one H100.", "HISS relaxation of the perfect supercell, and band edges in the primitive cell, in our DFT code (190 atoms): 28 s on one H200.", "r²SCAN in our DFT code: both charges' relaxations, the points of both curves, and the searches for lower electronic states (191 atoms): 1,299 s on 32 vCPUs (Intel Xeon Platinum 8488C).", "r²SCAN relaxation of the perfect supercell, and band edges in the primitive cell, in our DFT code (190 atoms): 12 s on 32 vCPUs (AMD EPYC)."]}